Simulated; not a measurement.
{"formula": "La4Au2O", "space_group": "Cmce", "property": "optical response and colour of a metal", "method": {"name": "r²SCAN", "program": "dft", "known_error": "In our tests on 21 metals, its reflectance near 633 nm missed the measured one by 4 percentage points in the median, but by 19 to 28 in copper, TiN and AuAl₂, and in an earlier test by 38 in VN."}, "notes": ["The spectrum is that of independent particles, without local fields or spin–orbit coupling. The free electrons' damping isn't calculated, but taken as 0.1 eV. The transitions between bands are smeared by 0.1 eV, and their lifetimes, which would smooth peaks and dips, are left out.", "A reflectance is a flat surface's at normal incidence, and the colour is that of its mirror reflection in daylight. They and ε are means over polarisations. The film is free-standing and has that mean ε, and the sunlight is AM1.5G. The sphere is far smaller than the wavelength, and a value for a range is a mean over photon energy.", "r²SCAN puts the filled d bands of Au too high, so any transitions from them begin too low, in a true metal by some tenths of an eV. r²SCAN misplaces the f levels of La, so the transitions from or to them are unreliable.", "The lowest plasmon is taken as the first energy at which ε₁ rises through zero with an ε₂ under 2, or under 5 if that zero is sharp. The strongest peak of energy loss can lie far higher. Over 8 eV ε₁ often grazes zero, so the plasmon can be many eV wide, and another zero could have counted. Its energy hasn't been tested against measurement."], "values": {"unscreened_plasma_energy_of_free_electrons_eV": 2.34, "least_unscreened_plasma_energy_over_polarisations_eV": 1.45, "polarisation_of_plasmon_and_onset": "along c", "lowest_plasmon_eV": 11.84, "interband_onset_eV": null, "reflectance_percent": {"450 nm": 47, "550 nm": 56, "633 nm": 58, "650 nm": 58}, "permittivity_at_633_nm": {"ε1": -5.6, "ε2": 15}, "interband_ε2": {"0.5 eV": 46, "0.75 eV": 39, "1 eV": 31, "1.25 eV": 29, "1.5 eV": 23, "2 eV": 14, "3 eV": 5.2, "5 eV": 5.6}, "plasmonic_quality_−ε1/ε2_at_633_nm": 0.38, "colour_CIELAB": {"L*": 80, "a*": -2, "b*": 9, "C*": 9}, "sunlight_absorbed_by_an_opaque_piece_percent": 43, "daylight_through_a_10_nm_film_percent": 35, "width_of_hyperbolic_range_eV": 0.0, "absorption_of_a_small_sphere_in_water_um2_per_um3": {"400 to 700 nm": 30, "700 to 1350 nm": 5.8}, "mean_interband_ε2_from_800_to_2500_nm": 33}, "structure": {"cell": {"a": 7.085, "b": 15.109, "c": 7.124}, "sites": [["La", "8e", 0.25, 0.0167, 0.25], ["La", "8f", 0, 0.1824, 0.9504], ["Au", "8f", 0, 0.1268, 0.5236], ["O", "4a", 0, 0, 0]], "relaxed_in": "r²SCAN", "starting_structure": "a calculated one from the Alexandria database"}, "ground_state": {"method": "r²SCAN", "program": "dft", "energy_above_hull_meV_per_atom": 38, "magnetic_order": "none"}, "notes_on_the_results": {"notes": ["The free electrons' plasma energy is 2.34 eV (2.5 along a, 1.4 along b and 2.8 along c). The plasmon is given for light polarised along c, where the crystal conducts best. That polarisation's ε₁ first rises through zero at 3.92 eV, but with an ε₂ of 3.8 that is too damped to count as a plasmon. With such a loss a zero counts only if its width is under a fifth of its energy, and this one's width is 1.30 eV. The lowest zero that is sharp, or has little loss, is the plasmon at 11.84 eV.", "For light polarised along c, the ε₂ of the transitions between bands is already over 1 at 0.3 eV, the lowest energy that is looked at, so no onset is given. A clear window, in which it stays under 1 just above the plasmon, is looked for only where the plasmon lies under 5 eV.", "At 633 nm, by axis, ε is −6.0 + 13i along a, −1.9 + 17i along b and −8.7 + 14i along c. Depending on the polarisation, it reflects 58% along a, 53% along b and 63% along c, a contrast of 10 points.", "Between 0.5 and 5 eV, a small sphere of it in water absorbs with its most prominent peak at 2.98 eV, where its cross-section for each volume is 52 μm² per μm³ and ε is −3.0 + 4.9i for the polarisation that absorbs most. The sphere's plasmon needs ε₁ near −3.5 and a small ε₂.", "From 2.93 eV to 3.92 eV, ε₁ is negative for one polarisation and positive for another, and that is the widest of several such stretches. But to count as hyperbolic it has to be larger in size than ε₂ in both, and no such range is 0.05 eV wide. Within that stretch it comes nearest at 3.28 eV, where ε is 0.50 + 5.2i along a, 1.4 + 5.5i along b and −1.3 + 5.0i along c."]}, "run_times": {"this_property": ["r²SCAN single point with independent-particle optics (14 atoms, 144 k-points, 36-point k-mesh for the optics, 290 bands, k·p interpolation between the k-points): 2.8 min on 4 vCPUs (AMD EPYC)."]}}